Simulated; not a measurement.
{"formula": "Ru2AlGe", "space_group": "P4/mmm", "property": "optical response and colour of a metal", "method": {"name": "r²SCAN", "program": "dft", "known_error": "In our tests on 21 metals, its reflectance near 633 nm missed the measured one by 4 percentage points in the median, but by 19 to 28 in copper, TiN and AuAl₂, and in an earlier test by 38 in VN."}, "notes": ["The spectrum is that of independent particles, without local fields or spin–orbit coupling. The free electrons' damping isn't calculated, but taken as 0.1 eV. The transitions between bands are smeared by 0.1 eV, and their lifetimes, which would smooth peaks and dips, are left out.", "A reflectance is a flat surface's at normal incidence, and the colour is that of its mirror reflection in daylight. They and ε are means over polarisations. The film is free-standing and has that mean ε, and the sunlight is AM1.5G. The sphere is far smaller than the wavelength, and a value for a range is a mean over photon energy. The dip is the lowest clear local minimum from 390 to 750 nm, and its place is only rough.", "The lowest plasmon is taken as the first energy at which ε₁ rises through zero with an ε₂ under 2, or under 5 if that zero is sharp. The strongest peak of energy loss can lie far higher."], "caution": "The crystal's structure or ground state is in some doubt; see the notes after the results.", "structure": {"cell": {"a": 2.992, "c": 5.965}, "sites": [["Ru", "2g", 0, 0, 0.2565], ["Al", "1c", 0.5, 0.5, 0], ["Ge", "1d", 0.5, 0.5, 0.5]], "relaxed_in": "r²SCAN", "starting_structure": "a calculated one from the Open Quantum Materials Database"}, "values": {"unscreened_plasma_energy_of_free_electrons_eV": 6.64, "least_unscreened_plasma_energy_over_polarisations_eV": 6.34, "polarisation_of_plasmon_and_onset": "none, as they are those of the mean ε", "lowest_plasmon_eV": 1.66, "interband_onset_eV": null, "width_of_clear_window_above_plasmon_eV": 0.0, "reflectance_percent": {"450 nm": 45, "550 nm": 36, "633 nm": 28, "650 nm": 26}, "permittivity_at_633_nm": {"ε1": 6.3, "ε2": 6.2}, "dip_in_reflectance": {"wavelength_nm": 710, "reflectance_percent": 22}, "interband_ε2": {"0.5 eV": 23, "0.75 eV": 6.3, "1 eV": 3.1, "1.25 eV": 2.1, "1.5 eV": 2.2, "2 eV": 6.1, "3 eV": 14, "5 eV": 7.3}, "colour_CIELAB": {"L*": 66, "a*": -3, "b*": -10, "C*": 11}, "sunlight_absorbed_by_an_opaque_piece_percent": 44, "daylight_through_a_10_nm_film_percent": 41, "width_of_hyperbolic_range_eV": 0.0, "absorption_of_a_small_sphere_in_water_um2_per_um3": {"400 to 700 nm": 12, "700 to 1350 nm": 14}, "mean_interband_ε2_from_800_to_2500_nm": 5.3}, "ground_state": {"method": "r²SCAN", "program": "dft", "energy_above_hull_meV_per_atom": 15, "magnetic_order": "none"}, "notes_on_the_results": {"notes": ["The free electrons' plasma energy is 6.64 eV (6.8 across c and 6.3 along c). With the transitions between bands, the lowest plasmon lies at 1.66 eV, where the mean ε₁ rises through zero and ε₂, with the free electrons' part, is 4.0. With such a loss a zero counts only if its width is under a fifth of its energy, and this one's width is 0.30 eV, which depends on the assumed damping. By axis, the lowest plasmons are: 1.65 eV across c and 1.67 eV along c.", "Up to 8 eV, the mean ε₂ of the transitions between bands has a local peak of 16 at 2.8 eV. It is already over 1 at 0.3 eV, the lowest energy that is looked at, so no onset is given. It is over 1 at the plasmon, so no clear window, in which it would stay under 1, opens there.", "Between 0.5 and 5 eV, a small sphere of it in water absorbs with its most prominent peak at 1.54 eV, where its cross-section for each volume is 47 μm² per μm³ and ε is −3.4 + 3.5i for the polarisation that absorbs most. The sphere's plasmon needs ε₁ near −3.5 and a small ε₂.", "From 4.05 eV to 4.44 eV, ε₁ is negative for one polarisation and positive for another, and that is the widest of several such stretches. But to count as hyperbolic it has to be larger in size than ε₂ in both, and no such range is 0.05 eV wide. Within that stretch it comes nearest at 4.16 eV, where ε is 1.5 + 12i across c and −1.1 + 13i along c.", "The remaining notes are on the crystal's structure and ground state.", "Another structure of this formula, one from the Materials Project in space group Fm-3m, lies 5 meV per atom below the crystal."]}, "run_times": {"this_property": ["r²SCAN single point with independent-particle optics (4 atoms, 1,000 k-points, 53 bands, k·p interpolation between the k-points): 64 s on 4 vCPUs (Intel Xeon)."]}}